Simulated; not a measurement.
{"material": "amorphous SiO₂/largely crystalline HfO₂ with an oxide layer of 75% Al and 25% Y", "family": "dipole layers between amorphous silica and largely crystalline hafnia", "design": {"dopant": "Al", "codopant": "Y", "share": 25}, "added_cations_1e14_per_cm2": {"Al": 5.44, "Y": 1.81}, "method": "Learned potentials made this structure. NEP89 quenched the two films, and PET-MAD relaxed them, and then, with every mass set to 25 u, melted the middle of the stack at 5000 K, held it at 3200 K for 4.5 ps, cooled it to 1400 K in 9 ps and then to 100 K, and relaxed it. r²SCAN at 500 eV (PAW, Γ point, dipole correction) then relaxed it for up to 12 steps, towards 0.12 eV/Å. Atoms tagged 0 stayed where the potentials put them, and those tagged 2 moved as one body. The undoped stacks' and crystalline oxides' values were calculated beforehand in the DFT code, with the same PAW files. A threshold shift is the vacuum step of a blank, which is the same stack with a layer of HfO₂, less this stack's.", "check_against_measurements": "This method missed its check: for six elements, differences between mean shifts were 0.32 V off, where 0.25 was allowed and predicting no change gives 0.44. That supports a large change's direction, and not its size. The other quantities are unchecked. Measured with Al alone, in other stacks: +40 mV for each 10¹⁴/cm² (Suarez-Segovia et al., IEEE Electron Device Letters), and +0.12 V for 0.56 nm of its oxide (Zheng et al., IEEE Transactions on Electron Devices, 2022). Measured with Y alone, in other stacks: −0.14 V for 0.1 nm of its oxide, and −0.22 V for 0.7 nm (Zheng et al., IEEE Transactions on Electron Devices, 2022).", "limits": "There is no silicon channel, gate metal or fixed charge, and the layer was put at the interface by hand. The potentials have no explicit long-range electrostatics. PET-MAD's energies favour large dipoles more than r²SCAN's do, so it probably exaggerates differences between layers. The slab's free faces can set its gap. The melt's height is fixed by an assumed volume for each oxide, which the added thickness mostly repeats.", "note": "This is one small glass. Its step scatters from glass to glass by 0.6 to 1.2 V, depending on the layer, so only the mean of many is a prediction. A state's shares are as the DFT code divides it among the atoms, and another division would give other shares.", "zero_of_the_shifts": "The blank only adds HfO₂ to HfO₂, which should shift nothing, yet its vacuum step lies 0.26 ± 0.05 V from that of the stack with no layer, for an unknown cause. So the zero of these shifts is unsure by about that much, and those from the blank were mostly more negative than the measured ones. This layer's mean shift is negative from the blank and positive from the stack with no layer, so the calculation doesn't show which way it moves a threshold.", "threshold_shift_of_all_cells_V": {"mean": -0.074, "standard_error": 0.081, "cells": 128, "mean_from_the_stack_with_no_layer": 0.19}, "r2SCAN": {"vacuum_step_hafnia_less_silica_eV": -2.058, "slab_gap_eV": 3.792, "highest_filled_state_shares": {"O": 0.95, "Si": 0.01, "Hf": 0.0, "Al": 0.02, "Y": 0.02}, "lowest_empty_state_shares": {"O": 0.39, "Si": 0.0, "Hf": 0.6, "Al": 0.0, "Y": 0.0}, "threshold_shift_V": 1.09, "largest_force_left_eV_per_angstrom": 0.096, "dopants": {"Al": {"effective_coordination_number": 4.22, "oxygen_bond_angstrom": 1.799, "share_of_its_oxygens_on_Si": 0.39, "share_of_its_oxygens_on_Hf": 0.7}, "Y": {"effective_coordination_number": 4.82, "oxygen_bond_angstrom": 2.238, "share_of_its_oxygens_on_Si": 0.22, "share_of_its_oxygens_on_Hf": 0.78}}, "Si_O_Si_bridges": 43, "oxygens_on_one_Si": 10, "O_O_bonds": 0}, "structure_from_the_learned_potentials": {"cell_angstrom": [10.5, 10.5, 29.0], "elements": "O O O Si O O Si O O Si Si Si O O Si Si O Si O Si O Si Si Si O O Si O Si O O O Si Si O O Si O O Si O O Si O O O O O O O O O O Si O Si Si O O Si O O O O O O O O Si O O O O Hf Hf O O O O O O O O Hf Hf O O Hf O O O Hf O O O O Hf Hf O O O O Hf O Hf O O O Hf O Hf Hf O O O O O Hf Hf Hf O O O Hf Hf O O Hf O Hf O O O Hf O Hf O O O O Hf O Hf O O Al Y O O Al Al O O Al Y Al O O O O O Al O O", "tags": "01101111001111000100001000001101110101111011110100001100111001111000101021211221222121121211111111222211122221221211122112212211122222112112221111111111111111111111", "positions_angstrom": [[9.99, 1.163, 5.669], [7.1, 1.065, 11.35], [7.77, 1.962, 16.054], [6.334, 0.602, 7.459], [10.216, 8.19, 9.662], [7.777, 5.55, 19.862], [7.836, 5.249, 11.675], [0.502, 9.842, 11.409], [8.33, 4.993, 8.161], [7.31, 4.896, 9.426], [0.084, 1.839, 9.594], [4.405, 8.881, 10.188], [8.288, 9.358, 10.812], [0.001, 3.037, 10.676], [10.016, 8.405, 8.05], [2.273, 7.023, 7.279], [2.165, 5.665, 6.381], [9.384, 8.83, 14.164], [5.89, 4.426, 8.745], [10.462, 2.546, 6.458], [2.137, 4.033, 8.45], [7.879, 7.685, 6.236], [2.696, 5.101, 12.301], [8.198, 4.75, 6.545], [9.816, 9.944, 7.549], [5.176, 10.099, 6.907], [4.969, 8.501, 7.129], [7.59, 0.715, 6.44], [4.659, 3.112, 13.44], [5.019, 2.388, 12.021], [8.616, 7.689, 7.673], [3.779, 4.42, 13.22], [0.152, 4.468, 11.372], [9.786, 8.822, 11.134], [2.608, 6.528, 8.804], [7.439, 6.23, 10.379], [9.007, 10.452, 6.224], [1.256, 4.416, 12.566], [3.154, 4.863, 10.762], [7.874, 0.267, 10.172], [2.712, 0.417, 12.164], [3.49, 7.952, 6.684], [4.112, 7.495, 13.023], [9.627, 8.195, 12.632], [9.229, 1.028, 9.841], [5.095, 1.466, 16.673], [8.546, 9.016, 5.472], [9.395, 5.152, 12.066], [6.987, 0.029, 8.824], [0.841, 7.789, 7.328], [8.214, 6.169, 5.702], [1.482, 3.083, 6.097], [4.685, 7.954, 11.541], [5.561, 0.861, 11.766], [6.249, 7.796, 6.391], [5.566, 3.624, 7.346], [2.156, 5.205, 9.551], [5.301, 0.202, 13.262], [1.484, 1.051, 9.823], [2.477, 4.132, 6.865], [10.492, 2.224, 8.041], [5.346, 9.226, 16.399], [5.009, 10.361, 10.601], [2.806, 9.236, 10.08], [2.746, 6.662, 12.688], [5.664, 2.043, 7.659], [4.088, 3.887, 6.718], [4.992, 8.235, 8.718], [1.92, 10.382, 10.88], [6.736, 4.058, 6.298], [0.695, 5.452, 10.197], [9.41, 3.754, 6.115], [3.597, 0.235, 21.514], [6.672, 2.141, 17.812], [2.184, 5.492, 21.999], [10.151, 5.149, 16.476], [2.463, 8.954, 19.762], [8.805, 1.993, 23.479], [8.807, 8.989, 23.48], [5.052, 5.43, 19.697], [1.069, 0.242, 21.714], [6.32, 3.743, 21.714], [0.747, 8.993, 23.526], [3.192, 2.047, 16.265], [10.101, 0.241, 23.106], [7.448, 0.104, 17.88], [2.846, 3.78, 17.547], [2.185, 8.992, 21.999], [5.517, 3.841, 17.845], [8.806, 5.493, 23.481], [1.586, 9.246, 16.839], [6.673, 5.418, 18.16], [7.755, 8.874, 19.826], [8.175, 7.189, 17.749], [4.973, 9.189, 19.248], [7.603, 3.902, 10.698], [3.974, 7.164, 19.341], [3.46, 8.697, 16.0], [8.848, 7.236, 21.522], [3.555, 8.99, 23.472], [8.849, 0.237, 21.523], [0.746, 1.993, 23.527], [9.012, 0.186, 19.333], [3.011, 0.082, 15.398], [1.17, 5.222, 18.051], [6.321, 0.244, 21.714], [3.595, 3.739, 21.516], [1.067, 3.742, 21.711], [4.848, 7.242, 23.101], [10.296, 5.309, 19.615], [7.437, 8.993, 22.007], [2.183, 1.993, 21.999], [0.37, 3.316, 18.155], [5.994, 1.992, 23.527], [0.422, 7.092, 18.149], [5.54, 7.052, 17.961], [10.25, 1.744, 19.921], [4.848, 0.241, 23.099], [10.101, 3.741, 23.105], [9.266, 3.541, 19.557], [1.134, 1.897, 15.792], [1.07, 7.241, 21.713], [6.322, 7.243, 21.716], [3.968, 3.755, 19.315], [4.848, 3.742, 23.1], [5.995, 5.491, 23.528], [7.222, 5.628, 15.951], [6.568, 8.784, 18.071], [3.532, 8.769, 13.913], [7.435, 1.993, 22.006], [3.553, 1.99, 23.47], [3.555, 5.493, 23.471], [0.748, 5.491, 23.526], [10.1, 7.241, 23.105], [2.562, 0.9, 17.904], [9.311, 7.181, 19.462], [3.597, 7.238, 21.514], [5.003, 1.897, 19.391], [2.512, 5.495, 19.681], [8.846, 3.74, 21.523], [7.436, 5.493, 22.008], [5.995, 8.994, 23.527], [3.775, 0.363, 19.46], [9.446, 7.551, 15.137], [3.689, 2.065, 14.244], [3.499, 0.208, 13.67], [6.57, 0.318, 15.149], [8.136, 3.746, 17.898], [7.056, 5.558, 12.982], [1.068, 1.727, 18.681], [8.864, 6.375, 16.177], [10.477, 9.946, 14.671], [10.285, 9.084, 19.378], [1.296, 8.58, 18.429], [9.695, 2.967, 16.238], [0.739, 0.128, 16.069], [2.408, 2.093, 19.933], [2.976, 7.333, 17.595], [10.304, 0.717, 17.636], [4.996, 6.74, 14.17], [7.72, 1.977, 19.762], [6.211, 5.416, 14.464], [7.937, 9.537, 14.32], [5.79, 3.664, 14.44]]}, "structure_after_r2SCAN": {"cell_angstrom": [10.5, 10.5, 29.0], "elements": "O O O Si O O Si O O Si Si Si O O Si Si O Si O Si O Si Si Si O O Si O Si O O O Si Si O O Si O O Si O O Si O O O O O O O O O O Si O Si Si O O Si O O O O O O O O Si O O O O Hf Hf O O O O O O O O Hf Hf O O Hf O O O Hf O O O O Hf Hf O O O O Hf O Hf O O O Hf O Hf Hf O O O O O Hf Hf Hf O O O Hf Hf O O Hf O Hf O O O Hf O Hf O O O O Hf O Hf O O Al Y O O Al Al O O Al Y Al O O O O O Al O O", "tags": "01101111001111000100001000001101110101111011110100001100111001111000101021211221222121121211111111222211122221221211122112212211122222112112221111111111111111111111", "positions_angstrom": [[9.99, 1.163, 5.669], [7.115, 0.947, 11.357], [7.77, 1.432, 15.815], [6.334, 0.602, 7.459], [10.245, 8.113, 9.627], [7.822, 4.983, 19.611], [7.854, 5.137, 11.661], [0.463, 9.724, 11.429], [8.33, 4.993, 8.161], [7.31, 4.896, 9.426], [0.092, 1.749, 9.56], [4.38, 8.764, 10.16], [8.297, 9.261, 10.78], [0.047, 2.933, 10.653], [10.016, 8.405, 8.05], [2.273, 7.023, 7.279], [2.165, 5.665, 6.381], [9.428, 8.339, 14.043], [5.89, 4.426, 8.745], [10.462, 2.546, 6.458], [2.137, 4.033, 8.45], [7.879, 7.685, 6.236], [2.7, 4.891, 12.258], [8.198, 4.75, 6.545], [9.816, 9.944, 7.549], [5.176, 10.099, 6.907], [4.969, 8.501, 7.129], [7.59, 0.715, 6.44], [4.626, 2.868, 13.384], [4.978, 2.213, 11.941], [8.616, 7.689, 7.673], [3.744, 4.183, 13.2], [0.157, 4.355, 11.359], [9.781, 8.681, 11.085], [2.608, 6.528, 8.804], [7.504, 6.189, 10.413], [9.007, 10.452, 6.224], [1.261, 4.246, 12.543], [3.167, 4.74, 10.718], [7.894, 0.184, 10.157], [2.69, 0.301, 12.093], [3.49, 7.952, 6.684], [4.141, 7.263, 12.872], [9.646, 7.857, 12.465], [9.239, 0.954, 9.838], [5.106, 0.934, 16.474], [8.546, 9.016, 5.472], [9.386, 4.948, 12.114], [6.987, 0.029, 8.824], [0.841, 7.789, 7.328], [8.214, 6.169, 5.702], [1.482, 3.083, 6.097], [4.721, 7.724, 11.413], [5.569, 0.713, 11.708], [6.249, 7.796, 6.391], [5.566, 3.624, 7.346], [2.155, 5.194, 9.547], [5.318, -0.002, 13.171], [1.45, 0.887, 9.759], [2.477, 4.132, 6.865], [10.492, 2.224, 8.041], [5.303, 8.736, 16.242], [5.0, 10.223, 10.566], [2.776, 9.085, 10.091], [2.753, 6.454, 12.628], [5.664, 2.043, 7.659], [4.088, 3.887, 6.718], [4.992, 8.235, 8.718], [1.872, 10.244, 10.844], [6.736, 4.058, 6.298], [0.703, 5.4, 10.241], [9.41, 3.754, 6.115], [3.632, -0.341, 21.257], [6.698, 1.603, 17.58], [2.219, 4.916, 21.742], [10.16, 4.613, 16.274], [2.497, 8.377, 19.506], [8.84, 1.417, 23.222], [8.842, 8.413, 23.223], [5.089, 4.892, 19.465], [1.104, -0.334, 21.457], [6.355, 3.167, 21.457], [0.782, 8.417, 23.269], [3.209, 1.584, 16.12], [10.136, -0.335, 22.849], [7.479, -0.446, 17.614], [2.886, 3.279, 17.344], [2.22, 8.416, 21.742], [5.548, 3.296, 17.641], [8.841, 4.917, 23.224], [1.621, 8.689, 16.595], [6.711, 4.869, 17.922], [7.791, 8.327, 19.587], [8.254, 6.689, 17.53], [5.016, 8.639, 19.058], [7.6, 3.839, 10.645], [4.003, 6.621, 19.078], [3.476, 8.192, 15.739], [8.883, 6.66, 21.264], [3.59, 8.414, 23.215], [8.884, -0.339, 21.266], [0.782, 1.417, 23.27], [9.053, -0.369, 19.064], [2.948, -0.338, 15.228], [1.194, 4.663, 17.818], [6.356, -0.332, 21.456], [3.631, 3.163, 21.259], [1.103, 3.166, 21.454], [4.884, 6.666, 22.844], [10.331, 4.751, 19.375], [7.472, 8.417, 21.75], [2.218, 1.417, 21.742], [0.397, 2.756, 17.922], [6.03, 1.416, 23.27], [0.491, 6.54, 17.935], [5.599, 6.516, 17.748], [10.273, 1.188, 19.702], [4.883, -0.335, 22.842], [10.136, 3.165, 22.848], [9.298, 2.991, 19.299], [1.156, 1.442, 15.619], [1.105, 6.665, 21.456], [6.357, 6.667, 21.459], [4.012, 3.221, 19.108], [4.884, 3.166, 22.843], [6.03, 4.916, 23.271], [7.247, 5.22, 15.79], [6.59, 8.248, 17.859], [3.593, 8.566, 13.68], [7.47, 1.417, 21.749], [3.589, 1.414, 23.212], [3.59, 4.917, 23.214], [0.783, 4.915, 23.268], [10.136, 6.665, 22.848], [2.547, 0.342, 17.69], [9.368, 6.632, 19.226], [3.633, 6.662, 21.257], [5.02, 1.337, 19.165], [2.546, 4.932, 19.452], [8.881, 3.164, 21.266], [7.471, 4.917, 21.751], [6.03, 8.418, 23.27], [3.805, -0.193, 19.206], [9.618, 7.005, 14.925], [3.674, 1.778, 14.146], [3.504, -0.056, 13.544], [6.595, -0.229, 14.996], [8.165, 3.202, 17.645], [6.99, 5.419, 12.919], [1.076, 1.173, 18.461], [8.929, 5.888, 15.974], [10.459, 9.503, 14.528], [10.328, 8.532, 19.141], [1.327, 8.041, 18.181], [9.702, 2.44, 15.967], [0.859, -0.354, 15.861], [2.43, 1.537, 19.694], [3.047, 6.784, 17.32], [10.344, 0.159, 17.417], [4.925, 6.527, 14.136], [7.749, 1.419, 19.503], [6.154, 5.158, 14.372], [7.926, 8.896, 14.262], [5.758, 3.424, 14.365]]}, "run_times": ["melt and quench of 2 cells with the learned potential PET-MAD, 64 runs (164 atoms): 2,008 to 5,995 s each on 4 vCPUs (AMD EPYC, Intel Xeon).", "r²SCAN relaxation, 128 runs (164 atoms): 88 to 833 s each on 16 vCPUs (AMD EPYC, Intel Xeon).", "HSE06 single point, 4 runs (164 atoms): 411 to 614 s each on 16 vCPUs (AMD EPYC)."]}